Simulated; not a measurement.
{"formula": "Mg2Ni3Si", "space_group": "P6_3/mmc", "property": "electric field gradients and quadrupole couplings", "method": {"name": "r²SCAN", "program": "our DFT code", "known_error": "In our tests on 74 crystals, 83 quadrupole couplings of various elements lay typically 10% from the measured ones, and within 25% four times in five, though small ones can be far off."}, "notes": ["The gradients are for atoms at rest. Vzz is the tensor's principal value of largest size. A coupling is the size of eQVzz/h, for the isotope's tabulated quadrupole moment Q (Stone, IAEA, INDC(NDS)-0833, 2021).", "The gradient at Ni is less sure than the known error says. In our repeats of gradients over 0.3 × 10²¹ V/m² that passed our other checks, our DFT code's and VASP's sizes differed by over a quarter at 17 of 48 sites of Ni and 12 of 44 of Ir, against 4% of all others."], "caution": "Some of these results are doubtful; see the notes after them.", "values": {"sites": {"Mg": {"Vzz_1e21_V_per_m2": -0.84, "asymmetry": 0.0, "Vzz_axis": "along c (towards a neighbouring Mg)", "isotope": "25Mg", "quadrupole_coupling_size_MHz": 4.05, "highest_NQR_line_MHz": 1.22}, "Ni": {"Vzz_1e21_V_per_m2": -2.76, "asymmetry": 0.91, "isotope": "61Ni", "quadrupole_coupling_size_MHz": 10.8, "highest_NQR_line_MHz": 6.1}, "Si": {"Vzz_1e21_V_per_m2": -3.54, "asymmetry": 0.0}}}, "structure": {"cell": {"a": 4.919, "c": 7.381}, "sites": [["Mg", "4f", "1/3", "2/3", 0.0632], ["Ni", "6h", 0.831, 0.662, 0.25], ["Si", "2a", 0, 0, 0]], "relaxed_in": "r²SCAN", "starting_structure": "a calculated one from the Alexandria database"}, "ground_state": {"method": "r²SCAN", "program": "our DFT code", "energy_above_hull_meV_per_atom": 11, "magnetic_order": "none"}, "notes_on_the_results": {"notes": ["At Ni and Si, a coarser mesh of k-points may change the gradient by up to a quarter, or by 0.04 × 10²¹ V/m² where it is small.", "Where the asymmetry is near 1, Vzz's sign and axis say little.", "The remaining notes are on the crystal's structure and ground state.", "The crystal lies 11 meV per atom above another structure of this formula, one from the Materials Project in space group R-3m."]}, "run_times": {"this_property": ["Our DFT code, r²SCAN single point with electric field gradients (12 atoms, 1,521 k-points): 8 s on 16 vCPUs (AMD EPYC).", "Our DFT code, r²SCAN single point with electric field gradients (12 atoms, 700 k-points): 15 s on 4 vCPUs (AMD EPYC).", "Together these used 3.1 vCPU-minutes."]}}